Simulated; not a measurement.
{"formula": "CaAg2V4O12", "space_group": "P4/nbm", "property": "electronic permittivity and Born charges", "method": {"name": "HSE06 perturbation theory, with the ions held, on the structure from r²SCAN", "program": "dft", "known_error": "In our tests of HSE06 on 19 crystals without moments, the electronic permittivity was typically 2% from the measured one, and at worst 35% too low."}, "notes": ["The indices and the reflectance, at normal incidence, hold well below the gap and above the vibrations, and the polarisability is by Clausius and Mossotti's relation. A single permittivity is a mean over directions, and the single index and the reflectance follow from the mean electronic permittivity. The principal indices are listed lowest first, and the birefringence is their spread.", "Tensors have x along a and y in the plane of a and b, and a Born tensor is that of the atom at its site's listed position, with a row for each direction of the field. An element's sites are numbered in the structure's order.", "The structure's stability wasn't tested in HSE06.", "The remaining notes are on the crystal's structure and ground state.", "r²SCAN puts Cu's and Ag's filled d levels too high, so such a compound's gap is typically 0.8 to 1.5 eV too narrow, and can close."], "structure": {"origin_choice": 2, "cell": {"a": 10.337, "c": 4.972}, "sites": [["Ag", "4e", 0, 0, 0], ["Ca", "2a", 0.25, 0.25, 0], ["V", "8l", 0.5267, 0.25, 0.5], ["O", "8m", 0.1299, 0.8701, 0.353], ["O", "16n", 0.0606, 0.1815, 0.2596]], "relaxed_in": "r²SCAN", "starting_structure": "a calculated one from the Materials Project"}, "values": {"electronic_permittivity": 4.13, "refractive_index": 2.03, "principal_refractive_indices": [2.02, 2.037, 2.037], "birefringence": 0.017, "reflectance_below_the_gap": 0.116, "electronic_polarisability_Å3_per_formula_unit": 32.4, "electronic_permittivity_tensor": [[4.15, 0, 0], [0, 4.15, 0], [0, 0, 4.08]], "born_charges_e": [{"site": "Ag", "mean": 1.33, "tensor": [[1.24, -0.14, -0.12], [-0.14, 1.24, 0.12], [-0.09, 0.09, 1.52]]}, {"site": "Ca", "mean": 3.15, "tensor": [[3.09, 0, 0], [0, 3.09, 0], [0, 0, 3.27]]}, {"site": "V", "mean": 4.2, "tensor": [[4.37, 0, 0], [0, 4.91, 0.08], [0, -0.64, 3.32]]}, {"site": "O1", "mean": -2.1, "tensor": [[-2.8, -1.91, -0.27], [-1.91, -2.8, 0.27], [-0.17, 0.17, -0.72]]}, {"site": "O2", "mean": -1.77, "tensor": [[-1.63, 0.5, 0.99], [0.78, -1.6, -0.93], [1.09, -0.7, -2.09]]}]}, "ground_state": {"method": "r²SCAN", "program": "dft", "energy_above_hull_meV_per_atom": 0, "magnetic_order": "none"}, "run_times": {"this_property": ["HSE06 single point (38 atoms, 8 k-points): 40 s on 16 vCPUs (AMD EPYC).", "HSE06 DFPT permittivity and Born charges with their ground state (38 atoms, 8 k-points, further k-points of its own for the field's response): 2.0 min on 32 vCPUs (AMD EPYC).", "Together these used 74 vCPU-minutes."]}}